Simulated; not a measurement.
{"formula": "Sr4AlMoO8", "space_group": "Cmmm", "property": "refractive index and optical absorption", "method": {"name": "r²SCAN+U by independent particles, moved to HSE06's gap, without excitons, local fields, phonons or spin–orbit coupling", "program": "dft", "known_error": "We have no test on magnets, and in our tests on 54 other crystals with direct gaps over 1.2 eV, it missed the refractive index measured below the gap by 3% on average."}, "notes": ["Those differ slightly, which adds to the error of any difference between the runs, and can by itself fail a check.", "In a magnet one shift for all transitions is crude, and those within an ion's own shell, which colour many such crystals, are missing.", "The onsets share the error of HSE06's gap. In our one test on a magnet of a 4d or 5d metal HSE06's gap was about 2 eV wider than the measured one, and in 44 magnetic insulators of 3d metals it missed by 0.7 eV on average.", "The remaining notes are on the crystal's structure and ground state.", "The gap in r²SCAN+U may be too narrow, but a U on Mo or W can also open a gap in a crystal that is really a metal.", "r²SCAN+U can choose the wrong magnetic order, or give one to a crystal that really has none.", "A U can give moments to a compound with one d electron that really has none, as it does the metal SrVO₃, and VO₂, whose ions really pair."], "caution": "Some of these results are doubtful; see the notes after them.", "values": {"refractive_index_at_long_wavelengths": 2.07, "electronic_permittivity": 4.3, "refractive_index_at_589_nm": 2.18, "refractive_index_at_589_nm_by_polarisation": {"along a": 2.22, "along b": 2.11, "along c": 2.19}, "birefringence_at_long_wavelengths": 0.055, "birefringence_at_589_nm": 0.109, "abbe_number": null, "onset_of_direct_absorption_at_1_per_μm_eV": 2.25, "onset_above_band_gap_eV": 0.81, "onset_of_direct_absorption_at_10_per_μm_eV": 3.35, "direct_absorption_at_589_nm_per_μm": 0.038, "efficiency_of_an_ideal_solar_cell_0.5_μm_thick_by_direct_absorption_percent": 4.8}, "structure": {"cell": {"a": 5.4, "b": 12.677, "c": 5.459}, "sites": [["Sr", "4i", 0, 0.3502, 0], ["Sr", "4j", 0, 0.1453, 0.5], ["Al", "2a", 0, 0, 0], ["Mo", "2c", 0.5, 0, 0.5], ["O", "4i", 0, 0.1545, 0], ["O", "4j", 0, 0.3396, 0.5], ["O", "8o", 0.25, 0, 0.2459]], "relaxed_in": "r²SCAN+U (U = 2.7 eV on Mo)", "starting_structure": "a guess, made by putting other elements into another crystal's structure, and relaxing or resizing it with learned potentials"}, "ground_state": {"method": "r²SCAN+U", "program": "dft", "energy_above_hull_meV_per_atom": 0, "magnetic_order": "antiferromagnetic"}, "notes_on_the_results": {"notes": ["Every transition is moved up by 0.38 eV, which makes the least direct gap 1.45 eV, as in HSE06. That is also its band gap, to within 0.02 eV.", "The transition across r²SCAN+U's least direct gap is forbidden or nearly so: its Kane energy 2|p|²/m is under 0.01 eV. The first transition at that point whose mean Kane energy is 1 eV or more lies 2.86 eV higher.", "Direct absorption that is under 1 per μm, but can still matter in a thick piece, begins at the least direct gap of 1.45 eV.", "Some polarisation reaches 1 per μm at 2.22 eV, but from 2.32 to 2.88 eV none does, and only at 3.05 eV do they all. By axis, it is first reached at 2.22 eV along a, 3.01 eV along b and 2.24 eV along c. In between, the strongest absorption falls back to 0.03 per μm, at 2.83 eV.", "Up to 8 eV, the mean ε₂, smoothed, has a peak of 3.2 at 4.6 eV.", "Light of 589 nm lies above the direct gap, so the index there is the real part of a complex one, which we haven't tested and which can change fast with the wavelength. The mean index rises by 0.0924 from 656 to 486 nm, for an Abbe number of 12.7, which doesn't count, since the crystal absorbs at or near those wavelengths.", "Sunlight (AM1.5G) offers 31.3 mA/cm² above the band gap of 1.44 eV, of which a film 500 nm thick on a mirror, with no reflection at its front, absorbs 4.8. With only the radiative loss of a perfect absorber with that gap, a film's efficiency would be 4.8%.", "A weaker band lies below the main absorption, and the onset at 1 per μm may be either's.", "HSE06 can hold up moments and open a false gap in a compound of a 4d or 5d metal that is really a metal, as many ruthenates and molybdates are."]}, "run_times": {"this_property": ["HSE06 single point with band energies (28 atoms, 24 k-points, bands at 4 k-points, spin-polarised): 81 s on 16 vCPUs (AMD EPYC).", "PBEsol+U single point, 2 runs (28 atoms, 16 k-points, spin-polarised): 10 to 16 s each on 4 vCPUs (AMD EPYC).", "PBEsol+U search for the lowest filling of the orbitals (28 atoms, 16 k-points, spin-polarised, light settings): 63 s on 4 vCPUs (AMD EPYC).", "HSE06 single point with band energies (28 atoms, 24 k-points, bands at 4 k-points, spin-polarised): 6.5 min on 16 vCPUs (AMD EPYC).", "r²SCAN+U single point with independent-particle optics, 2 runs (28 atoms, 135 k-points, spin-polarised): 36 s (1 k-point for the optics, 86 empty bands) and 21 min (132 empty bands) on 16 vCPUs (AMD EPYC).", "Together these used 8.0 vCPU-hours."]}}